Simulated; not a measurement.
{"formula": "AgNb2F11", "space_group": "Ibam", "property": "relaxed structure and formation energy", "method": {"name": "r²SCAN", "program": "dft", "known_error": "On oxides and halides in our tests, it missed measured formation enthalpies by 0.07 eV per atom and volumes by 1% on average. Its competing phases and elements may have used any of our builds. Put on one zero, their energies agreed within 0.13 meV per atom in nine of ten, but about one magnetic run in fifty ended in another state."}, "notes": ["A learned potential took the relaxation's first steps, and DFT finished it. No distortion of lower symmetry was looked for, except any that an order of spins or orbitals brings, so the crystal may be unstable against one.", "The hull is built from a list of measured and predicted phases of these elements, in the same method. Most of those were relaxed by a learned potential and then loosely by DFT, which in a few left the potential's cell as it was.", "In our tests the cohesive energies of 22 transition metals missed by 0.4 eV per atom on average, and a compound carries its elements' errors in proportion.", "A label such as F1 counts that element's sites, in the structure's order.", "The formation energy is relative to fcc Ag, bcc Nb and F₂ molecules.", "Our list of phases has no other structure of this formula, so none was compared.", "r²SCAN puts Cu's and Ag's filled d levels too high, so such a compound's gap is typically 1 to 2 eV too narrow, and can close."], "values": {"formation_energy_eV_per_atom": -3.036, "energy_above_hull_meV_per_atom": 29, "cohesive_energy_eV_per_atom": 4.85, "band_gap_eV": 2.75, "gap_is_direct": false, "least_direct_gap_eV": 2.81, "density_g_per_cm3": 3.93, "volume_Å3_per_atom": 15.16, "magnetic_order": "none", "dimensions_of_bonding": 3, "is_polar": false, "nearest_neighbours_Å": {"Nb–F": 1.89, "Ag–F": 2.43}, "neighbours": {"Ag": "8 F (4 at 2.43 and 4 at 2.61 Å) [AgF₈ square antiprism]", "Nb": "7 F at 1.89 to 2.26 Å", "F1": "2 Nb at 2.08 Å (180° apart)", "F2": "2 Nb at 1.96 and 2.26 Å (160° apart)", "F3": "1 Nb at 1.89 Å and 1 Ag at 2.43 Å (Nb–F–Ag 161°)", "F4": "1 Nb at 1.89 Å and 1 Ag at 2.61 Å (Nb–F–Ag 160°)"}, "lowest_mixture_of_other_formulas": [{"formula": "AgNbF6", "space_group": "P4_2/mcm", "share_of_atoms": 0.571, "formation_energy_eV_per_atom": -2.86, "structure_is_from": "the Materials Project"}, {"formula": "NbF5", "space_group": "C2/m", "share_of_atoms": 0.429, "formation_energy_eV_per_atom": -3.339, "structure_is_from": "the Materials Project"}], "energy_above_that_mixture_meV_per_atom": 29}, "structure": {"cell": {"a": 7.867, "b": 10.122, "c": 10.661}, "sites": [["Ag", "4a", 0, 0, 0.25], ["Nb", "8j", 0.1174, 0.3161, 0], ["F", "4d", 0.5, 0, 0], ["F", "8j", 0.1292, 0.7114, 0], ["F", "16k", 0.1047, 0.1833, 0.1247], ["F", "16k", 0.2422, 0.4059, 0.1247]], "relaxed_in": "r²SCAN", "before_relaxation": {"source": "a calculated one from the Alexandria database", "space_group": "Ibam", "cell": {"a": 8.116, "b": 10.32, "c": 10.911}, "sites": [["Ag", "4a", 0, 0, 0.25], ["Nb", "8j", 0.1073, 0.3136, 0], ["F", "4d", 0.5, 0, 0], ["F", "8j", 0.1339, 0.7076, 0], ["F", "16k", 0.0964, 0.1772, 0.1213], ["F", "16k", 0.2309, 0.3989, 0.1259]]}}, "notes_on_the_results": {"notes": ["Through its 8 F, Ag shares corners with 8 Nb. Through its 7 F, Nb shares corners with 4 Ag and 3 Nb.", "No moments survive from a start with parallel spins.", "The band gap is indirect, from the zone-boundary point k = (0, 0, 1) to a point near k = (0, 0.25, 0). The least direct gap lies at the zone-boundary point k = (0, 0, 1). Here k is in the reciprocal axes of the conventional cell."]}, "run_times": {"relaxation_and_ground_state": ["The learned potential PET-MAD, first guess at the structure, which DFT may not use (28 atoms): 23 s on 4 vCPUs (AMD EPYC).", "r²SCAN single point (28 atoms, 3×3×3 k-mesh, spin-polarised): 24 s on 4 vCPUs (AMD EPYC).", "r²SCAN single point (28 atoms, 96 k-points): 9 s on 16 vCPUs (AMD EPYC).", "r²SCAN relaxation (28 atoms, 3×3×3 k-mesh, 6 steps): 12 s on 16 vCPUs (AMD EPYC).", "r²SCAN single point with band energies, 2 runs (28 atoms, 3×3×3 k-mesh): 8 s (bands at 16 k-points) and 13 s (bands at 45 k-points) on 16 vCPUs (AMD EPYC).", "Together these used 14 vCPU-minutes."]}}